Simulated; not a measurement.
{"formula": "Ra2NiSb2", "space_group": "C2/m", "property": "relaxed structure and formation energy", "method": {"name": "r²SCAN+rVV10", "program": "dft", "known_error": "On compounds with a large volume per atom in our tests, it missed measured formation enthalpies by 0.06 eV per atom and volumes by 1.7% on average."}, "notes": ["DFT took every step of the relaxation. No distortion of lower symmetry was looked for, except any that an order of spins or orbitals brings, so the crystal may be unstable against one.", "The values with spin–orbit coupling rest on a further run, with no atom moved. All the others leave it out.", "The hull is built from a list of measured and predicted phases of these elements, in the same method. Most of those were relaxed by a learned potential and then loosely by DFT, which in a few left the potential's cell as it was.", "In our tests the cohesive energies of 22 transition metals missed by 0.4 eV per atom on average, and a compound carries its elements' errors in proportion.", "The states at the Fermi level are averaged over about 0.1 eV.", "A label such as Ra1 counts that element's sites, in the structure's order.", "The formation energy is relative to bcc Ra, ferromagnetic fcc Ni and rhombohedral Sb.", "Our list of phases has no other structure of this formula, so none was compared.", "Nearly all the compounds of Ra from which the hull is built are copies of like elements' compounds, so a missing competing phase is likelier than usual.", "Radium has no stable isotope, so this crystal is radioactive."], "values": {"formation_energy_eV_per_atom": -0.78, "energy_above_hull_meV_per_atom": 110, "cohesive_energy_eV_per_atom": 3.55, "band_gap_eV": 0.0, "states_at_fermi_level_per_eV_per_atom": 0.66, "unenhanced_sommerfeld_coefficient_mJ_per_K2_per_mol_of_atoms": 1.57, "density_g_per_cm3": 7.3, "volume_Å3_per_atom": 34.32, "magnetic_order": "none", "list_of_orders": [{"order": "parallel spins (0.2 μB on Ni)", "energy_meV_per_magnetic_atom": -2.0}, {"order": "spins opposed in all of the Ni–Ni pairs at 5.87 Å (0.2 μB on Ni)", "energy_meV_per_magnetic_atom": -1.5}, {"order": "no moments", "energy_meV_per_magnetic_atom": 0}], "formation_energy_with_spin_orbit_eV_per_atom": -0.787, "band_gap_with_spin_orbit_eV": 0.0, "states_at_fermi_level_with_spin_orbit_per_eV_per_atom": 0.68, "dimensions_of_bonding": 3, "is_polar": false, "nearest_neighbours_Å": {"Ni–Sb": 2.49, "Ra–Sb": 3.58}, "neighbours": {"Ra1": "6 Sb at 3.58 to 3.76 Å, 2 Ni at 3.63 Å and 5 Ra (1 at 3.83, 2 at 4.47 and 2 at 4.53 Å)", "Ra2": "7 Sb at 3.58 to 3.70 Å and 4 Ni (1 at 3.63, 2 at 3.72 and 1 at 3.74 Å)", "Ni": "3 Sb (1 at 2.49 and 2 at 2.52 Å) and 6 Ra (3 at 3.63, 2 at 3.72 and 1 at 3.74 Å)", "Sb1": "2 Ni at 2.52 Å (125° apart), 1 Sb at 3.07 Å and 6 Ra (2 at 3.58, 2 at 3.69 and 2 at 3.70 Å)", "Sb2": "1 Ni at 2.49 Å and 7 Ra at 3.62 to 3.76 Å"}, "lowest_mixture_of_other_formulas": [{"formula": "Ra5Sb4", "space_group": "Cmce", "share_of_atoms": 0.72, "formation_energy_eV_per_atom": -1.175, "structure_is_by_analogy": true}, {"formula": "NiSb", "space_group": "P6_3/mmc", "share_of_atoms": 0.16, "formation_energy_eV_per_atom": -0.273, "structure_is_from": "the Materials Project"}, {"formula": "Ni", "share_of_atoms": 0.12}], "energy_above_that_mixture_meV_per_atom": 110}, "structure": {"cell": {"a": 12.963, "b": 4.474, "c": 12.41, "beta": 107.49}, "sites": [["Ra", "4i", 0.0875, 0, 0.4004], ["Ra", "4i", 0.3105, 0, 0.8687], ["Ni", "4i", 0.4285, 0, 0.1831], ["Sb", "4i", 0.0439, 0, 0.8982], ["Sb", "4i", 0.352, 0, 0.3449]], "relaxed_in": "r²SCAN+rVV10", "before_relaxation": {"source": "a guess, made by putting other elements into a known structure and scaling its cell", "space_group": "C2/m", "cell": {"a": 12.951, "b": 4.568, "c": 12.637, "beta": 109.62}, "sites": [["Ra", "4i", 0.079, 0, 0.3939], ["Ra", "4i", 0.3076, 0, 0.863], ["Ni", "4i", 0.4272, 0, 0.1903], ["Sb", "4i", 0.0486, 0, 0.908], ["Sb", "4i", 0.3429, 0, 0.3554]]}}, "notes_on_the_results": {"notes": ["This is the lowest state found from 14 collinear starts. The list's distances and energies, per Ni, are from rougher runs with fewer k-points, on the structure relaxed from parallel spins. With the two compared states relaxed and with the full k-points, the lowest of them loses its moments."]}, "run_times": {"relaxation_and_ground_state": ["r²SCAN+rVV10 single point (10 atoms, 30 k-points, spin-polarised): 2.9 min on 4 vCPUs (Intel Xeon).", "r²SCAN+rVV10 single point, 23 runs: from 8 s (10 atoms, 128 k-points, light settings) to 14 min (20 atoms, 64 k-points, spin-polarised, light settings) on 16 vCPUs, summing to 71 min.", "r²SCAN+rVV10 relaxation, 2 runs (10 atoms, 135 k-points, spin-polarised, 11 steps): 14 to 18 min each on 16 vCPUs (Intel Xeon).", "r²SCAN+rVV10 single point with band energies (10 atoms, 150 k-points, bands at 218 k-points): 94 s on 16 vCPUs (Intel Xeon).", "r²SCAN+rVV10 single point with density of states (10 atoms, 100 k-points, 800-point k-mesh for the density of states): 58 s on 16 vCPUs (Intel Xeon).", "r²SCAN+rVV10+SOC single point with density of states (10 atoms, 100 k-points, 800-point k-mesh for the density of states): 13 min on 16 vCPUs (Intel Xeon).", "Together these used 32 vCPU-hours."]}}